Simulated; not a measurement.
{"formula": "TiCrSi", "space_group": "P-62m", "property": "magnetocrystalline anisotropy and orbital moments", "method": {"name": "r²SCAN with spin–orbit coupling, in the projected form, by second variation, summed by tetrahedra, without the spins' canting", "program": "dft", "known_error": "On 20 ferromagnetic metals in our tests, given their measured structures and orders, it had the measured easy direction for 16 and the anisotropy constant within a factor of two for 10, but another order can reverse its sign. r²SCAN has no unique form for spins that can tilt. On 60 random magnets with small cells, in the DFT code but with smearing, older PAW data and coarser k-meshes, the spin–orbit part in its multicollinear form, which we trust less, differed from the projected form's by a median of 21%, and had the other sign for 6."}, "notes": ["The anisotropy is for 0 K, and includes the dipolar energy. We haven't tested the orbital moments against measurements.", "An element's sites are numbered as they come in the structure.", "The remaining notes are on the crystal's structure and ground state.", "r²SCAN puts the magnetic metals Cr, Fe and Co too low in energy beside many of their compounds, so one that has been made can seem unstable, most of all where that element is among its competing phases.", "r²SCAN can give a metal moments that are too large, or that the real one lacks, and can choose the wrong order."], "values": {"anisotropy_constant_MJ_per_m3": -0.57, "anisotropy_energy_meV_per_magnetic_atom": -0.15, "easy_plane_at_right_angles_to": "c", "direction_is_clear_of_the_k_point_error": true, "field_that_turns_it_out_of_the_plane_T": 4.0, "spin_magnetisation_T": 0.36, "orbital_moments_μB": {"spins along c": {"Ti": -0.007, "Cr": 0.0}, "spins along a": {"Ti": -0.008, "Cr": -0.003}}}, "structure": {"cell": {"a": 6.585, "c": 3.319}, "sites": [["Ti", "3f", 0.4066, 0, 0], ["Cr", "3g", 0.7456, 0, 0.5], ["Si", "1a", 0, 0, 0], ["Si", "2d", "1/3", "2/3", 0.5]], "relaxed_in": "r²SCAN", "starting_structure": "a calculated one from the Open Quantum Materials Database"}, "ground_state": {"method": "r²SCAN", "program": "dft", "energy_above_hull_meV_per_atom": 1, "magnetic_order": "ferromagnetic"}, "notes_on_the_results": {"notes": ["Spin–orbit coupling is added to the collinear state by second variation. In r²SCAN the spin moments within atomic spheres are Ti −0.46, Cr 1.73, Si1 −0.08 μB. The magnetic atoms are taken to be those of Cr.", "The spins lie in the plane at right angles to c. Along c they cost 0.147 meV per magnetic atom more, so K = −0.57 MJ/m³, to within about 0.06 from the k-points and how they are summed.", "In meV per magnetic atom, the energy along a less that along c is made of −0.115 from spin–orbit coupling in second variation with smearing, −0.033 from removing the smearing and +0.001 from the dipolar fields between the atoms (without a sample's shape). Half the change in each element's spin–orbit energy is Ti −0.013, Cr −0.104, Si +0.002. That splits what two elements cause together equally between them, and would add up to the first part if second order were exact.", "Orbital moments are means over a site's atoms, projected on orthogonalised (Löwdin) atomic orbitals, in second variation, and positive where parallel to the atom's spin.", "As a magnet it has no easy axis, and so no magnetic hardness.", "The dipolar part is summed over the spin density of the run without spin–orbit coupling. It leaves out each atom's field on itself, taking an atom to be all the points that lie nearest to it. With touching spheres as the atoms, it would be +0.000 meV per magnetic atom, in place of +0.001.", "In its projected form, r²SCAN sees the spin density only along the direction that is being tested, so a tilt of the spins away from that direction has no exchange field. Symmetry lets the spins cant when they lie along some of these directions. The projected form leaves out the energy of that canting, which can exceed the whole anisotropy, and reverse its sign.", "The finest k-mesh has 10,692 points. The directions' energies are summed on it by tetrahedra, which have no smearing but converge more slowly with the k-mesh. The density, the spin and orbital moments and the elements' shares have a Gaussian smearing of 0.1 eV. The PAW data and the cutoff, of 528 eV, are the defaults of the DFT code."]}, "run_times": {"this_property": ["r²SCAN single point (9 atoms, 396 k-points, spin-polarised): 22 s on 4 vCPUs (Intel Xeon).", "NumPy and SciPy, dipolar sum over the spin density: 5 s on 4 vCPUs (Intel Xeon).", "r²SCAN single point with force-theorem magnetic anisotropy, continued from the converged state, 2 runs (9 atoms, 396 k-points, spin-polarised): 3.0 min (3,168-point k-mesh for the non-self-consistent bands) and 6.1 min (10,692-point k-mesh for the non-self-consistent bands) on 4 vCPUs (Intel Xeon).", "Together these used 38 vCPU-minutes."]}}